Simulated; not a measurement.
{"formula": "RbCu2H3", "space_group": "Cmcm", "property": "spin–orbit splittings at the band edges", "method": {"name": "r²SCAN with spin–orbit coupling", "program": "dft", "known_error": "In our tests on 11 semiconductors with no atom heavier than tellurium, r²SCAN's split-off energies were typically 5% under the measured ones (in Carrier and Wei, arXiv:cond-mat/0403409), while its gaps are usually too narrow, and its spin splittings have had only one test against measurement (Sakano et al., arXiv:1205.3005)."}, "notes": ["The bands, and so the gap, were made self-consistent with spin–orbit coupling, with no atom moved.", "The crystal has an inversion, which with time reversal keeps every level twofold, so no band's spins are split.", "Coordinates of k are in the reciprocal axes of the conventional cell.", "The remaining notes are on the crystal's structure and ground state.", "The gap in r²SCAN is typically 20 to 30% too narrow, by our tests."], "values": {"r²SCAN_gap_without_the_coupling_eV": 1.92, "r²SCAN_gap_with_the_coupling_eV": 1.92, "valence_top_at": "near k = (0.49, 0.5, 0.49)", "conduction_bottom_at": "zone-boundary point k = (0, 1, 0.5)", "valence_spin_splitting_meV": 0, "valence_spin_splitting_coefficient_α_eV_Å": 0, "conduction_spin_splitting_meV": 0, "conduction_spin_splitting_coefficient_α_eV_Å": 0}, "structure": {"cell": {"a": 7.88, "b": 10.208, "c": 4.689}, "sites": [["Rb", "4c", 0, 0.1871, 0.25], ["Cu", "8e", 0.3441, 0, 0], ["H", "4c", 0, 0.5717, 0.25], ["H", "8g", 0.2342, 0.9207, 0.25]], "relaxed_in": "r²SCAN", "starting_structure": "a calculated one, made by putting other elements into a structure from the Materials Project or the Crystallography Open Database and relaxing it with the learned potential PET-OMat"}, "ground_state": {"method": "r²SCAN", "program": "dft", "energy_above_hull_meV_per_atom": 37, "magnetic_order": "none"}, "notes_on_the_results": {"notes": ["Without the coupling, neither edge is a threefold level that lies clear of the other bands, so no split-off energy is given."]}, "run_times": {"this_property": ["r²SCAN+SOC single point with band energies (12 atoms, 54 k-points, with a search for the band edges over many further k-points): 8 s on 16 vCPUs (AMD EPYC)."]}}